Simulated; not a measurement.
{"formula": "LiUI4Br2", "space_group": "C2/m", "property": "band gap", "method": {"name": "HSE06, without phonons or spin–orbit coupling", "program": "dft", "known_error": "We have no test on such magnets, and in our tests on four magnetic dioxides of actinides HSE06 missed the measured gap by 0.3 eV on average."}, "notes": ["Whether the gap is direct is judged in the zone of the magnetic cell, which is twice as large as the crystal's primitive cell and folds its bands.", "Spin–orbit coupling, which is left out, splits a partly filled f shell, and may change this gap markedly.", "The remaining notes are on the crystal's structure and ground state.", "A partly filled 5f shell has several states in r²SCAN, and a calculation can end in one that is up to 0.1 eV per atom above the lowest, with another gap and another ranking of the magnetic orders.", "The ground state's moments on uranium are the spins alone, without the orbital moments that spin–orbit coupling brings. The real moments on uranium, and their order, may be quite different, or they may vanish.", "r²SCAN puts the filled 5f levels of uranium too high and the empty ones too low, so the real gap may be much wider than r²SCAN's, as it was by 1.5 to 2 eV in our tests of three dioxides.", "r²SCAN+rVV10 can choose the wrong magnetic order, or give one to a crystal that really has none."], "structure": {"cell": {"a": 6.886, "b": 12.658, "c": 6.923, "beta": 94.25}, "sites": [["Li", "2a", 0, 0, 0], ["U", "2c", 0, 0, 0.5], ["I", "8j", 0.1856, 0.1601, 0.755], ["Br", "4i", 0.2995, 0, 0.2704]], "relaxed_in": "r²SCAN+rVV10", "starting_structure": "a calculated one, made by putting other elements into a structure from the Materials Project or the Crystallography Open Database and relaxing it with the learned potential PET-OMat"}, "values": {"band_gap_eV": 1.92, "gap_type": "indirect", "least_direct_gap_eV": 2.01, "band_gap_with_spin_orbit_eV": null}, "ground_state": {"method": "r²SCAN+rVV10", "program": "dft", "energy_above_hull_meV_per_atom": 12, "band_gap_eV": 1.21, "band_gap_with_spin_orbit_eV": 1.17, "magnetic_order": "antiferromagnetic"}, "notes_on_the_results": {"notes": ["HSE06 with spin–orbit coupling isn't set up here for magnets. The change that the coupling makes in r²SCAN+rVV10 would leave a gap of 1.88 eV, but what it does to this partly filled shell there needn't hold in HSE06."]}, "run_times": {"this_property": ["HSE06 single point with band energies, 2 runs (16 atoms, 12 k-points, bands at 10 k-points, spin-polarised): 13 to 15 min each on 32 vCPUs (Intel Xeon).", "PBEsol+U single point, 2 runs (16 atoms, 6 k-points, spin-polarised): 14 to 32 s each on 4 vCPUs (Intel Xeon).", "PBEsol+U search for the lowest filling of the orbitals (16 atoms, 6 k-points, spin-polarised, light settings): 2.0 min on 4 vCPUs (Intel Xeon).", "Together these used 15 vCPU-hours."]}}